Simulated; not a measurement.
{"formula": "Ta2Mn3Co", "space_group": "R-3m", "property": "relaxed structure and formation energy", "method": {"name": "r²SCAN", "program": "dft", "known_error": "On magnetic metals in our tests, it missed measured formation enthalpies by 0.08 eV per atom and volumes by 2% on average. Its competing phases and elements may have used one too. Put on one zero, their energies agreed within 0.13 meV per atom in nine of ten, but about one magnetic run in fifty ended in another state."}, "notes": ["A learned potential took the relaxation's first steps, and DFT finished it. No distortion of lower symmetry was looked for, except any that an order of spins or orbitals brings, so the crystal may be unstable against one.", "The values with spin–orbit coupling rest on a further run, with no atom moved and the spins started along c. All the others leave it out.", "The hull is built from a list of measured and predicted phases of these elements, in the same method. Most of those were relaxed by a learned potential and then loosely by DFT, which in a few left the potential's cell as it was.", "In our tests the cohesive energies of 22 transition metals missed by 0.4 eV per atom on average, and a compound carries its elements' errors in proportion.", "The states at the Fermi level are averaged over about 0.1 eV.", "The formation energy is relative to bcc Ta, antiferromagnetic δ-Mn (lower in r²SCAN than its usual form) and ferromagnetic fcc Co (lower in r²SCAN than its usual form).", "Our list of phases has no other structure of this formula, so none was compared.", "r²SCAN puts the magnetic metals Cr, Fe and Co too low in energy beside many of their compounds, so one that has been made can seem unstable, most of all where that element is among its competing phases. In our tests, the formation energies of CoSb, Co₂P, Zr₂Co, HfCo₂, FeGe, FeSi and Cr₃Si lay about 0.1 to 0.2 eV per atom above measured ones, but those of Pt's alloys with Cr or Fe (CrPt₃, FePt, FePt₃ and Fe₃Pt) lay about as far below.", "r²SCAN can give a metal moments that are too large, or that the real one lacks, and can choose the wrong order."], "values": {"formation_energy_eV_per_atom": -0.117, "energy_above_hull_meV_per_atom": 64, "cohesive_energy_eV_per_atom": 5.17, "band_gap_eV": 0.0, "states_at_fermi_level_per_eV_per_atom": 0.46, "unenhanced_sommerfeld_coefficient_mJ_per_K2_per_mol_of_atoms": 1.09, "density_g_per_cm3": 11.8, "volume_Å3_per_atom": 13.73, "magnetic_order": "ferromagnetic", "kind_of_order_is_decided_in_this_method": true, "net_moment_μB_per_formula_unit": 7.49, "formation_energy_with_spin_orbit_eV_per_atom": -0.122, "band_gap_with_spin_orbit_eV": 0.0, "states_at_fermi_level_with_spin_orbit_per_eV_per_atom": 0.48, "dimensions_of_bonding": 3, "is_polar": false, "nearest_neighbours_Å": {"Mn–Co": 2.41, "Ta–Mn": 2.81}, "neighbours": {"Ta": "9 Mn (3 at 2.81 and 6 at 2.88 Å), 3 Co at 2.90 Å and 4 Ta (1 at 2.94 and 3 at 3.01 Å)", "Mn": "2 Co at 2.41 Å, 4 Mn at 2.47 Å and 6 Ta (2 at 2.81 and 4 at 2.88 Å) [icosahedron]", "Co": "6 Mn at 2.41 Å and 6 Ta at 2.90 Å [icosahedron]"}, "lowest_mixture_of_other_formulas": [{"formula": "TaMn", "space_group": "Pm-3m", "share_of_atoms": 0.583, "formation_energy_eV_per_atom": -0.131, "structure_is_by_analogy": true}, {"formula": "Mn2Co", "space_group": "I4/mmm", "share_of_atoms": 0.25, "formation_energy_eV_per_atom": -0.227, "structure_is_from": "our own calculations"}, {"formula": "TaMnCo2", "space_group": "Fm-3m", "share_of_atoms": 0.167, "formation_energy_eV_per_atom": -0.286, "structure_is_from": "our own calculations"}], "energy_above_that_mixture_meV_per_atom": 64}, "structure": {"cell": {"a": 4.947, "c": 11.661}, "sites": [["Ta", "6c", 0, 0, 0.374], ["Mn", "9d", 0.5, 0, 0.5], ["Co", "3a", 0, 0, 0]], "relaxed_in": "r²SCAN", "before_relaxation": {"source": "a calculated one from the Alexandria database", "space_group": "R-3m", "cell": {"a": 4.718, "c": 12.135}, "sites": [["Ta", "6c", 0, 0, 0.378], ["Mn", "9d", 0.5, 0, 0.5], ["Co", "3a", 0, 0, 0]]}}, "notes_on_the_results": {"notes": ["The relaxed crystal is itself among the listed phases, one from Alexandria."]}, "run_times": {"relaxation_and_ground_state": ["The learned potential PET-OMat, first guess at the structure, which DFT may not use (6 atoms): 7 s on 4 vCPUs (AMD EPYC).", "r²SCAN single point, 6 runs (6 atoms, spin-polarised): from 12 s (5×5×5 k-mesh) to 49 s (8×8×8 k-mesh, light settings) on 4 vCPUs (AMD EPYC), summing to 3.2 min.", "r²SCAN single point, 2 runs (12 atoms, 256 k-points, spin-polarised, light settings): 30 to 43 s each on 16 vCPUs (AMD EPYC).", "r²SCAN relaxation, 5 runs (spin-polarised): from 11 s (6 atoms, 8×8×8 k-mesh, 8 steps) to 54 s (12 atoms, 256 k-points, 6 steps) on 16 vCPUs (AMD EPYC), summing to 2.7 min.", "r²SCAN relaxation (6 atoms, 8×8×8 k-mesh, 7 steps): 14 s on 4 vCPUs (AMD EPYC).", "r²SCAN single point, 8 runs: from 4 s (6 atoms, 8×8×8 k-mesh, light settings) to 28 s (12 atoms, 256 k-points, spin-polarised, light settings) on 4 vCPUs (AMD EPYC), summing to 2.4 min.", "r²SCAN single point, 7 runs (spin-polarised): from 13 s (12 atoms, 256 k-points, light settings) to 32 s (12 atoms, 500 k-points) on 16 vCPUs (AMD EPYC), summing to 2.5 min.", "r²SCAN single point with band energies (6 atoms, 10×10×10 k-mesh, bands at 278 k-points, spin-polarised): 14 s on 16 vCPUs (AMD EPYC).", "r²SCAN single point with density of states (6 atoms, 6×6×6 k-mesh, 12×12×12 k-mesh for the density of states, spin-polarised): 17 s on 4 vCPUs (AMD EPYC).", "r²SCAN+SOC single point with density of states (6 atoms, 6×6×6 k-mesh, 12×12×12 k-mesh for the density of states): 44 s on 16 vCPUs (AMD EPYC).", "Together these used 2.4 vCPU-hours."]}}